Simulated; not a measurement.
{"formula": "Ag4SbSe", "space_group": "P4/mmm", "property": "Mössbauer parameters", "of": {"nucleus": "121Sb"}, "method": {"name": "r²SCAN", "program": "dft", "known_error": "In our tests its isomer shifts missed 16 measured ones by 0.5 mm/s on average, and its quadrupole couplings missed 83 measured ones of various elements, three of them Sb's, by 10% in the median."}, "notes": ["The parameters are for atoms at rest. Velocities are for the γ ray of 37.13 keV. The coupling is eQVzz, for the ground level's tabulated quadrupole moment Q of −543 mb (Stone, IAEA, INDC(NDS)-0833, 2021).", "The isomer shift is against InSb, from the density at the nucleus by a straight line that is fitted to the measured shifts of 16 sites. In our tests that line put InSb itself at +0.47 mm/s, and not at zero. How well it ranks similar crystals hasn't been tested.", "Spin–orbit coupling is left out, which can move the gradients at and beside Sb. In our tests it moved some heavy elements' by next to nothing, and Bi's in Bi₂Se₃ by over half."], "structure": {"cell": {"a": 4.247, "c": 7.42}, "sites": [["Ag", "4i", 0, 0.5, 0.2544], ["Sb", "1a", 0, 0, 0], ["Se", "1d", 0.5, 0.5, 0.5]], "relaxed_in": "r²SCAN", "starting_structure": "a calculated one from the Alexandria database"}, "values": {"sites": {"Sb": {"isomer_shift_mm_per_s": 0.0, "quadrupole_coupling_mm_per_s": 3.65, "Vzz_1e21_V_per_m2": -8.33, "asymmetry": 0, "Vzz_axis": "along c"}}}, "ground_state": {"method": "r²SCAN", "program": "dft", "energy_above_hull_meV_per_atom": 87, "magnetic_order": "none"}, "notes_on_the_results": {"notes": ["By Löwdin's projections, Sb's valence shell holds 1.75 s and 3.95 p electrons, of which the p orbital along the axis of Vzz holds 1.40 electrons, and the two across it 1.28 each on average. These counts move charge from anions to cations, so they compare only between sites with like neighbours, and to about 0.03 electron. In our tests an imbalance of under 0.2 electron followed the gradient poorly. In a few test crystals an s electron was worth about −19 mm/s of shift, and a p electron +1."]}, "run_times": {"this_property": ["r²SCAN single point with electric field gradients (6 atoms, 3,072 k-points): 11 s on 16 vCPUs (Intel Xeon).", "r²SCAN single point with electric field gradients (6 atoms, 1,440 k-points): 28 s on 4 vCPUs (Intel Xeon).", "r²SCAN single point (6 atoms, 640 k-points): 25 s on 4 vCPUs (Intel Xeon).", "Together these used 6.5 vCPU-minutes."]}}